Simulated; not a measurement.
{"title": "On HfF₄(100), one Hf atom takes 2 NH₃", "sort": "ligand addition", "process": "A model of a step in thermal atomic layer etching. Materials and reagents are varied systematically, so this pair needn't be a known or workable etch.", "surface": "HfF₄(100). The reacting atom is one of the top Hf atoms, chosen for its low coordination. It starts with 6 F as neighbours, of which 1 F is terminal.", "notation": "Each energy is that of its equation's right side less the left, so it's negative where energy is released. What isn't in square brackets is a gas.", "series": [{"series": "On fluorides and fluorinated surfaces, a metal atom takes 2 NH₃", "what_changes": "the surface", "here": "HfF₄(100)"}, {"series": "On surfaces of HfF₄, a metal atom takes 2 NH₃", "what_changes": "the face or the site", "here": "HfF₄(100)"}, {"series": "On HfF₄(100), one Hf atom takes 2 of a neutral base", "what_changes": "the ligand", "here": "NH₃"}, {"series": "On HfF₄(100), one Hf atom takes one NH₃ after another", "what_changes": "their number", "here": 2}], "method": {"slab": "The slab was cut from the crystal, at r²SCAN+rVV10's lattice, as a stoichiometric and nonpolar one whose ending the learned potential PET-MAD chose. Both its sides were relaxed in r²SCAN+rVV10 before its lowest atoms were held. For this record DFT relaxed all but the 54 held atoms of the slab's 160 (Hf₃₂F₁₂₈), in a periodic cell of 12.51 by 12.51 Å at 104° (1.52 nm²) that is 32.5 Å high.", "dft": "Plane-wave PAW DFT in our DFT code, with a cutoff of 570 eV (around which the plane waves fade out), the Γ point alone, Gaussian smearing of 0.02 eV and a dipole correction. Each gas is one molecule in a box, at the same cutoff. Structures were converged on r²SCAN+rVV10's own forces, to 0.03 eV/Å unless a doubt says otherwise, by our optimiser, in which a learned potential only chooses the next point. Each energy is then a single point with a search for lower electronic states, magnetic ones included. The values in HSE06-D3(BJ), rev-vdW-DF2, RPBE and ωB97M-V are such single points on r²SCAN+rVV10's structures, and not those methods' own minima or saddles. RPBE has no dispersion term, so can put a state that dispersion binds, as it does a large adsorbed molecule, far too high.", "search": "Each changed surface was searched with the potential PET-MAD-S 1.6, learned from r²SCAN without spin, with D3(BJ) added, in 144 to 480 relaxations from random starts, short hot dynamics, ligands placed anew and hops of anions. Only forms in which every ligand is whole and bonded to the reacting atom, and no other metal atom has moved by over 1.6 Å, were counted. Those counts include a deeper search, from new starts and with more moves of anions, for the surface with 2 NH₃ on its Hf atom and the surface without its Hf atom and 4 F. The vacancy was also searched without the limit on moves, which gained 0.1 eV at most. Molecules' shapes and spins were searched with the learned potential OrbMol-v2. DFT relaxed the lowest one or few of each, and its own lowest is given. A lower form may exist.", "crystal": "The bulk crystal is HfF₄ in the space group C2/c, relaxed in r²SCAN+rVV10, with a 3×3×4 mesh of k-points."}, "known_errors": ["This sort of step hasn't been checked against measurements on surfaces.", "A search with twice the effort and another seed led DFT to a form of one of the changed surfaces over 0.1 eV lower in 11 of 46 repeated cases (by up to 1.33 eV). Those repeats were made without any deeper search. On halides, slabs with 1.5 to 2.1 times the atoms changed 12 cases' energies by 0.076 eV on average (2.1% of their mean size), and by at most 0.22. VASP, on the same structures and where it found the same total moments, changed 26 cases' energies by 0.035 eV on average (1.3% of their mean size), and by at most 0.18. A finer k-mesh changed 24 cases' energies by 0.007 eV on average (0.2% of their mean size), and by at most 0.08.", "With two or more ligands on the atom, one search alone can miss a far lower form. ", "Molecules and crystals passed our check of the changes between like cases, against measured or tabulated enthalpies, which include the vibrations that these energies lack. r²SCAN+rVV10's mean errors, with their shares of the enthalpies' mean size, were 0.17 eV (5%) for 19 sublimations of halides, 0.10 eV (9%) for 13 gaseous dimers and adducts, 0.31 eV (33%) for 9 gas reactions that each exchange two to four F for Cl (half of it from InF₃ alone) and 0.33 eV (35%) for 4 reactions that form gaseous acetylacetonates. In the first two groups its values mostly lie above the enthalpies. On r²SCAN+rVV10's structures the four shares were 4, 8, 50 and 52% in HSE06-D3(BJ); 11, 10, 39 and 46% in rev-vdW-DF2; 43, 42, 41 and 53% in RPBE; 4, 5, 35 and 24% in ωB97M-V.", "Energies are electronic ones, extrapolated to no smearing, with no zero-point, thermal or entropy terms and no spin–orbit coupling. They hold for this slab and coverage, and the slab's size wasn't varied for this case.", "These are differences between minima. No barrier was calculated, nor any decomposition of the ligands, and each gas is the one written molecule, though some would condense or form larger ones."], "values": [{"quantity": "energy to take up the last ligand", "definition": "[the surface with 1 NH₃ on its Hf atom] + NH₃ → [the surface with 2 NH₃ on its Hf atom]", "eV": {"r²SCAN+rVV10": -1.21, "HSE06-D3(BJ)": -1.06, "rev-vdW-DF2": -1.02, "RPBE": -0.35, "ωB97M-V": -1.17}, "agreement": "The 4 methods with dispersion agree on the sign, and span 0.19 eV, or 16% of r²SCAN+rVV10's value. RPBE, without dispersion, has the same sign as r²SCAN+rVV10."}, {"quantity": "energy for the atom to leave with its ligands", "definition": "[the surface with 2 NH₃ on its Hf atom] → [the surface without its Hf atom and 4 F] + HfF₄(NH₃)₂", "eV": {"r²SCAN+rVV10": 4.54, "HSE06-D3(BJ)": 4.03, "rev-vdW-DF2": 3.46, "RPBE": 0.81, "ωB97M-V": 4.55}, "agreement": "The 4 methods with dispersion agree on the sign, and span 1.09 eV, or 24% of r²SCAN+rVV10's value. RPBE, without dispersion, has the same sign as r²SCAN+rVV10."}, {"quantity": "energy for the atom to leave as its plain halide", "definition": "[the starting surface] → [the surface without its Hf atom and 4 F] + HfF₄", "eV": {"r²SCAN+rVV10": 3.65, "HSE06-D3(BJ)": 3.23, "rev-vdW-DF2": 2.69, "RPBE": 0.81, "ωB97M-V": 3.69}, "agreement": "The 4 methods with dispersion agree on the sign, and span 1.00 eV, or 27% of r²SCAN+rVV10's value. RPBE, without dispersion, has the same sign as r²SCAN+rVV10."}, {"quantity": "energy of the whole removal from this site", "definition": "[the starting surface] + 2 NH₃ → [the surface without its Hf atom and 4 F] + HfF₄(NH₃)₂", "eV": {"r²SCAN+rVV10": 1.6, "HSE06-D3(BJ)": 1.33, "rev-vdW-DF2": 0.91, "RPBE": -0.44, "ωB97M-V": 1.66}, "agreement": "The 4 methods with dispersion agree on the sign, and span 0.75 eV, or 47% of r²SCAN+rVV10's value. RPBE, without dispersion, has the opposite sign to r²SCAN+rVV10."}, {"quantity": "energy of the whole removal from the bulk crystal", "definition": "[one Hf atom's share of the bulk crystal] + 2 NH₃ → HfF₄(NH₃)₂", "eV": {"r²SCAN+rVV10": 0.68, "HSE06-D3(BJ)": 0.48, "rev-vdW-DF2": 0.2, "RPBE": -0.76, "ωB97M-V": 0.75}, "agreement": "The 4 methods with dispersion agree on the sign, and span 0.55 eV, or 81% of r²SCAN+rVV10's value. RPBE, without dispersion, has the opposite sign to r²SCAN+rVV10."}], "states": {"about": "All of these are r²SCAN+rVV10's, unless a key names another method. An atom's number is its place in the cell, and a bonded neighbour is any atom within about 1.3 times the sum of the covalent radii. A slab's gap and edges are those of the whole thin slab at its k-points, surface states and underside included, so they aren't the material's own. Where a molecule has no bound empty level, its LUMO is a state of its box. The dipole is the whole cell's, and is positive where its positive end is on top. Numbers differ from state to state. Positions are those of the reacting atom, its ligands and their bonded neighbours, or of the atoms around a vacancy, with the vacuum along +z.", "each": [{"state": "the starting surface", "formula": "Hf₃₂F₁₂₈", "bonded_neighbours_Å": {"Hf30": "F148 1.87, F128 2.01, F134 2.02, F117 2.02, F139 2.04, F109 2.11"}, "bonds_that_tie_it_to_the_surface_Å": {"Hf30": [2.01, 2.02, 2.02, 2.04, 2.11]}, "bader_charges_e": {"Hf30": 2.91}, "gap_eV": {"r²SCAN+rVV10": 6.05, "HSE06-D3(BJ)": 7.61}, "band_edges_from_the_vacuum_eV": {"r²SCAN+rVV10": {"highest_filled": -10.83, "lowest_empty": -4.78}, "HSE06-D3(BJ)": {"highest_filled": -11.99, "lowest_empty": -4.38}}, "dipole_e_Å": 0.0, "positions_Å": "Hf30 4.20 6.51 17.83; F109 5.38 6.00 16.17; F117 4.10 4.52 18.15; F128 5.95 7.34 18.35; F134 3.69 8.34 17.14; F139 2.76 6.08 16.46; F148 3.32 6.80 19.46"}, {"state": "the surface with 1 NH₃ on its Hf atom", "formula": "Hf₃₂NH₃F₁₂₈", "other_starts_relaxed_by_dft_lie_higher_by_eV": [0.07, 0.07], "bonded_neighbours_Å": {"Hf30": "F148 1.88, F128 2.06, F117 2.08, F134 2.08, F139 2.09, F109 2.10, N161 2.33"}, "bonds_that_tie_it_to_the_surface_Å": {"Hf30": [2.06, 2.08, 2.08, 2.09, 2.1]}, "ligands'_bonds_to_metal_atoms_Å": ["NH₃: N161–Hf30 2.33"], "rise_from_its_starting_place_Å": 0.04, "bader_charges_e": {"Hf30": 2.9, "N161": -1.17, "sum over the ligands": 0.14}, "gap_eV": {"r²SCAN+rVV10": 5.98, "HSE06-D3(BJ)": 7.41}, "dipole_e_Å": 0.42}, {"state": "the surface with 2 NH₃ on its Hf atom", "formula": "Hf₃₂N₂H₆F₁₂₈", "other_starts_relaxed_by_dft_lie_higher_by_eV": [0.0, 0.1, 0.13], "bonded_neighbours_Å": {"Hf30": "F148 1.92, F117 2.09, F134 2.10, F128 2.12, F109 2.17, F139 2.21, N165 2.34, N161 2.34"}, "bonds_that_tie_it_to_the_surface_Å": {"Hf30": [2.09, 2.1, 2.12, 2.17, 2.21]}, "ligands'_bonds_to_metal_atoms_Å": ["NH₃: N161–Hf30 2.34", "NH₃: N165–Hf30 2.34"], "rise_from_its_starting_place_Å": 0.19, "bader_charges_e": {"Hf30": 2.87, "N161": -1.14, "N165": -1.14, "sum over the ligands": 0.26}, "gap_eV": {"r²SCAN+rVV10": 5.24, "HSE06-D3(BJ)": 6.59}, "band_edges_from_the_vacuum_eV": {"r²SCAN+rVV10": {"highest_filled": -9.39, "lowest_empty": -4.15}, "HSE06-D3(BJ)": {"highest_filled": -10.33, "lowest_empty": -3.74}}, "dipole_e_Å": 0.52, "positions_Å": "Hf30 4.25 6.51 18.02; F109 5.45 5.96 16.30; F117 3.83 4.48 18.24; F128 5.79 7.95 17.87; F134 3.47 8.29 17.24; F139 2.89 6.01 16.35; F148 4.32 7.14 19.83; N161 6.10 5.47 19.01; H162 6.49 4.63 18.59; H163 5.78 5.17 19.93; H164 6.86 6.12 19.19; N165 2.08 6.48 18.89; H166 2.18 6.32 19.89; H167 1.46 5.75 18.55; H168 1.62 7.38 18.79"}, {"state": "NH₃", "formula": "NH₃", "bader_charges_e": {"N1": -1.05}}, {"state": "the surface without its Hf atom and 4 F", "formula": "Hf₃₁F₁₂₄", "other_starts_relaxed_by_dft_lie_higher_by_eV": [0.05, 0.13, 0.31], "bonded_neighbours_Å": {"F136": "Hf30 1.91", "F115": "Hf24 1.88", "Hf21": "F126 1.88, F138 1.89, F108 2.01, F109 2.11, F125 2.13, F112 2.14", "Hf24": "F115 1.88, F140 1.89, F141 2.03, F116 2.07, F121 2.11, F130 2.13", "Hf29": "F143 1.86, F129 2.03, F123 2.05, F128 2.06, F127 2.06, F137 2.08", "Hf22": "F52 2.02, F50 2.03, F112 2.04, F53 2.04, F45 2.08, F118 2.08, F111 2.09", "F126": "Hf21 1.88", "Hf25": "F139 1.88, F131 1.91, F122 2.13, F141 2.14, F117 2.15, F114 2.16, F108 2.20"}, "gap_eV": {"r²SCAN+rVV10": 5.8, "HSE06-D3(BJ)": 7.39}, "dipole_e_Å": -0.1, "positions_Å": "Hf21 -1.84 -3.47 17.81; Hf22 -2.16 -6.42 15.01; Hf24 2.93 2.53 17.92; Hf25 -0.41 0.39 17.89; Hf29 2.57 10.26 16.90; F115 2.97 4.06 19.01; F126 -1.27 -4.56 19.22; F136 2.88 6.15 16.21"}, {"state": "HfF₄(NH₃)₂", "formula": "HfN₂H₆F₄", "bonded_neighbours_Å": {"Hf1": "F5 1.92, F4 1.92, F2 1.95, F3 1.95, N10 2.41, N6 2.41"}, "bader_charges_e": {"Hf1": 2.8, "F2": -0.75, "F3": -0.75, "F4": -0.73, "F5": -0.73, "N6": -1.12, "N10": -1.12}, "homo_lumo_gap_eV": {"r²SCAN+rVV10": 7.5, "HSE06-D3(BJ)": 8.15}, "positions_Å": "Hf1 7.37 8.30 8.68; F2 9.00 9.23 9.21; F3 6.37 7.60 7.16; F4 7.42 6.77 9.83; F5 6.03 9.39 9.53; N6 9.07 7.08 7.47; H7 8.79 6.82 6.53; H8 9.18 6.23 8.00; H9 9.97 7.54 7.44; N10 7.43 10.15 7.12; H11 6.70 10.77 7.44; H12 7.22 9.90 6.17; H13 8.30 10.67 7.14"}, {"state": "HfF₄", "formula": "HfF₄", "bonded_neighbours_Å": {"Hf1": "F5 1.89, F2 1.89, F4 1.89, F3 1.89"}, "bader_charges_e": {"Hf1": 2.78, "F5": -0.69}}]}, "run_times": ["r²SCAN+rVV10 relaxation in our DFT code, with the learned potential PET-MAD choosing the steps, 16 runs (155 to 168 atoms): 59 to 264 s each on 16 vCPUs (AMD EPYC, Intel Xeon).", "r²SCAN+rVV10 single point in our DFT code, with a search for lower electronic states, 16 runs (155 to 168 atoms): 144 to 843 s each on 16 vCPUs (AMD EPYC, Intel Xeon).", "search for low forms with the learned potential PET-MAD and D3(BJ), 5 runs (155 to 168 atoms): 2,435 to 5,873 s each on 16 vCPUs (AMD EPYC, Intel Xeon).", "search for low forms with the learned potential PET-MAD and D3(BJ), 3 runs (155 to 160 atoms): 2,916 to 3,122 s each on 32 vCPUs (AMD EPYC).", "rev-vdW-DF2 single point in our DFT code, with a search for lower electronic states, 5 runs (155 to 168 atoms): 68 to 216 s each on 16 vCPUs (AMD EPYC, Intel Xeon).", "RPBE single point in our DFT code, with a search for lower electronic states, 5 runs (155 to 168 atoms): 55 to 180 s each on 16 vCPUs (AMD EPYC, Intel Xeon).", "HSE06-D3(BJ) single point in our DFT code, with a search for lower electronic states, 2 runs (155 to 160 atoms): 26 to 29 s each on one H200.", "ωB97M-V single point in our DFT code, with a search for lower electronic states, 2 runs (155 to 160 atoms): 72 to 75 s each on one H200.", "HSE06-D3(BJ) single point in our DFT code, with a search for lower electronic states, 2 runs (164 to 168 atoms): 918 to 1,707 s each on 16 vCPUs (AMD EPYC, Intel Xeon).", "a run of our DFT code that needed more memory, 2 runs (164 to 168 atoms): 2,083 to 3,633 s each on 16 vCPUs (AMD EPYC, Intel Xeon).", "ωB97M-V single point in our DFT code, with a search for lower electronic states, 2 runs (164 to 168 atoms): 2,896 to 4,618 s each on 32 vCPUs (AMD EPYC, AMD EPYC 9755).", "search for a molecule's low forms with the learned potential OrbMol-v2, 3 runs (5 to 13 atoms): 16 to 19 s each on 8 vCPUs (AMD EPYC, Intel Xeon).", "r²SCAN+rVV10 relaxation of a molecule in our DFT code, with the learned potential OrbMol-v2 choosing the steps, 3 runs (4 to 13 atoms): 15 to 47 s each on 16 vCPUs (AMD EPYC).", "r²SCAN+rVV10 single point of a molecule in our DFT code, with a search for lower electronic states, 3 runs (4 to 13 atoms): 36 to 57 s each on 8 vCPUs (AMD EPYC).", "rev-vdW-DF2 single point of a molecule in our DFT code, with a search for lower electronic states, 3 runs (4 to 13 atoms): 22 to 82 s each on 8 vCPUs (AMD EPYC).", "RPBE single point of a molecule in our DFT code, with a search for lower electronic states, 3 runs (4 to 13 atoms): 11 to 29 s each on 8 vCPUs (AMD EPYC, Intel Xeon).", "HSE06-D3(BJ) single point of a molecule in our DFT code, with a search for lower electronic states (4 atoms): 23 s on 8 vCPUs (AMD EPYC).", "ωB97M-V single point of a molecule in our DFT code, with a search for lower electronic states (4 atoms): 68 s on 8 vCPUs (AMD EPYC).", "HSE06-D3(BJ) single point in our DFT code, with a search for lower electronic states (155 atoms): 26 s on one H100.", "ωB97M-V single point in our DFT code, with a search for lower electronic states (155 atoms): 77 s on one H100.", "HSE06-D3(BJ) single point of a molecule in our DFT code, with a search for lower electronic states, 2 runs (5 to 13 atoms): 9 to 11 s each on one H200.", "ωB97M-V single point of a molecule in our DFT code, with a search for lower electronic states (13 atoms): 24 s on one H200.", "ωB97M-V single point of a molecule in our DFT code, with a search for lower electronic states (5 atoms): 17 s on one H100.", "r²SCAN+rVV10 single point of the bulk crystal in our DFT code, with a search for lower electronic states (30 atoms): 32 s on 16 vCPUs (AMD EPYC).", "rev-vdW-DF2 single point of the bulk crystal in our DFT code, with a search for lower electronic states (30 atoms): 13 s on 16 vCPUs (AMD EPYC).", "RPBE single point of the bulk crystal in our DFT code, with a search for lower electronic states (30 atoms): 12 s on 16 vCPUs (AMD EPYC).", "HSE06-D3(BJ) single point of the bulk crystal in our DFT code, with a search for lower electronic states (30 atoms): 26 s on one H200.", "ωB97M-V single point of the bulk crystal in our DFT code, with a search for lower electronic states (30 atoms): 43 s on one H200."]}